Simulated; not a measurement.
{"formula": "CaNi2P4", "space_group": "Fddd", "property": "relaxed structure and formation energy", "method": {"name": "r²SCAN", "program": "dft", "known_error": "On compounds other than oxides and halides in our tests, it missed measured formation enthalpies by 0.06 eV per atom and volumes by 1.6% on average. Its competing phases and elements may have used any of our builds. Put on one zero, their energies agreed within 0.13 meV per atom in nine of ten, but about one magnetic run in fifty ended in another state."}, "notes": ["A learned potential took the relaxation's first steps, and DFT finished it. No distortion of lower symmetry was looked for, except any that an order of spins or orbitals brings, so the crystal may be unstable against one.", "The hull is built from a list of measured and predicted phases of these elements, in the same method. Most of those were relaxed by a learned potential and then loosely by DFT, which in a few left the potential's cell as it was.", "In our tests the cohesive energies of 22 transition metals missed by 0.4 eV per atom on average, and a compound carries its elements' errors in proportion.", "The states at the Fermi level are averaged over about 0.1 eV.", "The formation energy is relative to fcc Ca, ferromagnetic fcc Ni and black P (measured enthalpies usually start from red P or else from white P, which lies higher)."], "structure": {"origin_choice": 2, "cell": {"a": 5.13, "b": 9.254, "c": 19.026}, "sites": [["Ca", "8a", 0.125, 0.125, 0.125], ["Ni", "16g", 0.125, 0.125, 0.5043], ["P", "32h", 0.064, 0.3172, 0.5693]], "relaxed_in": "r²SCAN", "before_relaxation": {"source": "a calculated one, made by putting other elements into a structure from the Materials Project or the Crystallography Open Database and relaxing it with the learned potential PET-OMat", "space_group": "Fddd", "origin_choice": 2, "cell": {"a": 5.102, "b": 9.381, "c": 19.256}, "sites": [["Ca", "8a", 0.125, 0.125, 0.125], ["Ni", "16g", 0.125, 0.125, 0.5039], ["P", "32h", 0.0637, 0.315, 0.5699]]}}, "values": {"formation_energy_eV_per_atom": -0.696, "energy_above_hull_meV_per_atom": 29, "cohesive_energy_eV_per_atom": 4.26, "band_gap_eV": 0.0, "states_at_fermi_level_per_eV_per_atom": 0.34, "unenhanced_sommerfeld_coefficient_mJ_per_K2_per_mol_of_atoms": 0.79, "density_g_per_cm3": 4.14, "volume_Å3_per_atom": 16.13, "magnetic_order": "none", "dimensions_of_bonding": 3, "is_polar": false, "nearest_neighbours_Å": {"Ni–P": 2.19, "Ca–P": 3.06}, "neighbours": {"Ca": "8 P at 3.06 Å [4 more P at 3.55 Å]", "Ni": "4 P at 2.19 Å and 2 Ni at 2.65 Å [NiP₄ tetrahedron, angles 101 to 117°]", "P": "2 Ni at 2.19 Å, 2 P at 2.21 and 2.22 Å and 2 Ca at 3.06 Å"}, "shortest_distances_of_other_pairs_Å": {"Ca–Ni": 3.44}, "lowest_mixture_of_other_formulas": [{"formula": "NiP2", "space_group": "Pnnm", "share_of_atoms": 0.476, "formation_energy_eV_per_atom": -0.436, "structure_is_by_analogy": true}, {"formula": "CaNi2P2", "space_group": "I4/mmm", "share_of_atoms": 0.318, "formation_energy_eV_per_atom": -0.927, "structure_is_from": "the Materials Project"}, {"formula": "Ca5P8", "space_group": "C2/m", "share_of_atoms": 0.206, "formation_energy_eV_per_atom": -1.081, "structure_is_from": "the Materials Project"}], "energy_above_that_mixture_meV_per_atom": 29}, "notes_on_the_results": {"notes": ["Through its 8 P, Ca shares edges with 4 Ca, and corners with 16 Ni. Through its 4 P, Ni shares edges with 2 Ni, and corners with 8 Ca.", "The NiP₂ in the mixture lies 20 meV per atom below a measured form, which is in space group C2/c (COD 1526196).", "Another structure of this formula, one built by analogy with a form of BaNi₂P₄, in space group I4/mmm, lies 11 meV per atom above the crystal.", "The relaxed crystal is itself among the listed phases, one built by analogy with a form of SrNi₂P₄.", "No lower state came from starting with parallel or opposed spins."]}, "run_times": {"relaxation_and_ground_state": ["The learned potential PET-OMat, first guess at the structure, which DFT may not use (14 atoms): 7 s on 4 vCPUs (Intel Xeon).", "r²SCAN single point, 3 runs (spin-polarised): from 3 s (14 atoms, 48 k-points) to 3 s (28 atoms, 80 k-points, light settings) on one H100 GPU, summing to 9 s.", "r²SCAN single point, 8 runs (14 atoms): from 12 s to 73 s (both of those: 160 k-points, spin-polarised, light settings) on 4 vCPUs, summing to 5.0 min.", "r²SCAN relaxation (14 atoms, 160 k-points, 5 steps): 51 s on 4 vCPUs (Intel Xeon Platinum 8124M).", "r²SCAN single point with band energies (14 atoms, 240 k-points, bands at 229 k-points): 17 s on 16 vCPUs (AMD EPYC).", "Together these used 28 vCPU-minutes and 9 s of an H100."]}}